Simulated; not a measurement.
{"formula": "Rb3YU2Te6", "space_group": "C2/m", "property": "magnetic ground state among collinear orders", "method": {"name": "r²SCAN+rVV10", "program": "dft", "known_error": "On compounds of Ce, Yb and the actinides in our tests, it told rightly whether a magnet has a net moment or is an antiferromagnet in 29 of 41, and gave moments to 30 of 43 that have no magnetic order."}, "notes": ["The moments are spins alone, and a site's is that within a sphere whose radius is about 0.4 of its atom's shortest bond.", "A label such as Te1 counts that element's sites, in the structure's order.", "The values with spin–orbit coupling rest on a further run, with no atom moved and the spins started along c. All the others leave it out.", "A partly filled 5f shell has several states in r²SCAN, and a calculation can end in one that is up to 0.1 eV per atom above the lowest, with another gap and another ranking of the magnetic orders.", "The moments on uranium are the spins alone, without the orbital moment, which opposes the spin and is usually as large or larger. The real moments on uranium, and their order, may be quite different, or they may vanish.", "The ground state's two gaps alone don't show whether spin–orbit coupling has inverted the bands.", "With spin–orbit coupling a gap in r²SCAN+rVV10 is usually too narrow, unless the bands are inverted, so it needn't be nearer the real one than the gap without."], "caution": "Some of these results are doubtful; see the notes after them.", "values": {"magnetic_order": "ferromagnetic", "kind_of_order_is_decided_in_this_method": false, "net_moment_μB_per_formula_unit": 6.0, "magnetisation_T": 0.15, "site_moments_μB": {"U": 2.83, "Te1": -0.03}, "with_spin_orbit": {"sizes_of_spin_moments_μB": {"U": 2.66}, "net_spin_moment_μB_per_formula_unit": 5.78}, "without_it_on_the_same_k_points": {"sizes_of_spin_moments_μB": {"U": 2.83}, "net_spin_moment_μB_per_formula_unit": 6.0}, "list_of_orders": [{"order": "spins opposed in none of the U–U pairs at 4.58 Å and all at 8.85 Å", "energy_meV_per_magnetic_atom": -44}, {"order": "spins opposed in all of the U–U pairs at 4.58 Å and all at 8.85 Å", "energy_meV_per_magnetic_atom": -36}, {"order": "spins opposed in all of the U–U pairs at 4.58 Å and none at 8.85 Å", "energy_meV_per_magnetic_atom": -36}, {"order": "spins opposed in 2/3 of the U–U pairs at 4.58 Å and none at 8.85 Å", "energy_meV_per_magnetic_atom": -28}, {"order": "parallel spins", "energy_meV_per_magnetic_atom": 0}]}, "structure": {"cell": {"a": 7.936, "b": 13.744, "c": 8.845, "beta": 107.41}, "sites": [["Rb", "2a", 0, 0, 0], ["Rb", "4g", 0, 0.3312, 0], ["Y", "2d", 0, 0.5, 0.5], ["U", "4h", 0, 0.1664, 0.5], ["Te", "4i", 0.2429, 0, 0.7065], ["Te", "8j", 0.2315, 0.3369, 0.7056]], "relaxed_in": "r²SCAN+rVV10", "starting_structure": "a calculated one from the Alexandria database"}, "ground_state": {"method": "r²SCAN+rVV10", "program": "dft", "energy_above_hull_meV_per_atom": 1}, "notes_on_the_results": {"notes": ["By their coarse meshes of k-points, the list's energies can be several meV off.", "The magnetic order is undecided, since the lowest states are too close to rank with confidence. One of them has opposed spins and no net moment, and the values are for another.", "This is the lowest state found from 13 collinear starts. The list's distances and energies, per U, are from rougher runs with fewer k-points, on the structure relaxed from parallel spins. With the full k-points, and relaxed only where that promised a gain, the best other state lies 0.2 meV per U higher. The gap depends on the order: in r²SCAN+rVV10 and on the same k-points, another state, with opposed spins and no net moment, has a gap that is 0.09 eV wider. The list leaves out further states, from −28 up.", "The rougher runs and the final ones disagree by far more than their k-points explain, so they probably reached different fillings of the orbitals. So the differences from parallel spins in the list aren't couplings of the spins, and the order is in doubt.", "In r²SCAN+rVV10, a gap as narrow as this crystal's is often half the real one, or less."]}}